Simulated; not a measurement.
{"formula": "ZnIr2Se4", "space_group": "Fd-3m", "property": "electric field gradients and quadrupole couplings", "method": {"name": "r²SCAN", "program": "dft", "known_error": "These runs use's own PAW data, which differ from the ground state's."}, "notes": ["The gradients are for atoms at rest. Vzz is the tensor's principal value of largest size. A coupling is the size of eQVzz/h, for the isotope's tabulated quadrupole moment Q (Stone, IAEA, INDC(NDS)-0833, 2021).", "Spin–orbit coupling is left out, which can move the gradients at and beside Ir. In our tests it moved some heavy elements' by next to nothing, and Bi's in Bi₂Se₃ by over half."], "structure": {"origin_choice": 2, "cell": {"a": 10.5}, "sites": [["Zn", "8a", 0.125, 0.125, 0.125], ["Ir", "16d", 0.5, 0.5, 0.5], ["Se", "32e", 0.2632, 0.2632, 0.2632]], "relaxed_in": "r²SCAN", "starting_structure": "a calculated one from the Open Quantum Materials Database"}, "values": {"sites": {"Zn": {"Vzz_1e21_V_per_m2": 0.0}, "Ir": {"Vzz_1e21_V_per_m2": -12.6, "asymmetry": 0.0, "Vzz_axis": "along ⟨111⟩", "isotope": "191Ir", "quadrupole_coupling_size_MHz": 248, "highest_NQR_line_MHz": 124}, "Se": {"Vzz_1e21_V_per_m2": 2.68, "asymmetry": 0.0}}}, "ground_state": {"method": "r²SCAN", "program": "dft", "energy_above_hull_meV_per_atom": 25, "magnetic_order": "none"}, "notes_on_the_results": {"notes": ["Among the atoms of Ir, Vzz lies along 4 different directions.", "By Löwdin's projections in the DFT code, Ir's d orbitals hold 7.93 electrons, and dxy + dx²−y² − (dxz + dyz)/2 − dz² is −0.03, with z along the axis of Vzz. These counts move charge from anions to cations, so they compare only between sites with like neighbours, and to about 0.03 electron. A positive imbalance makes Vzz more positive, but uneven p orbitals, which aren't counted, often outweigh it.", "The gradient at Ir is less sure than the known error says.", "The remaining notes are on the crystal's structure and ground state.", "At its size, the gap in r²SCAN is typically 20 to 40% too narrow, by our tests, and can be under half the real one."]}, "run_times": {"this_property": ["r²SCAN single point with electric field gradients (14 atoms, 5×5×5 k-mesh): 21 s on 4 vCPUs (Intel Xeon).", "r²SCAN single point (14 atoms, 5×5×5 k-mesh): 13 s on 4 vCPUs (AMD EPYC).", "Together these used 2.3 vCPU-minutes."]}}